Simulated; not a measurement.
{"material": "Two layers of WS₂, parallel, with added electrons or holes", "series": ["Two layers of WS₂, parallel: the density of added electrons changes"], "method": "Plane-wave PAW DFT in VASP, for free-standing layers, in r²SCAN+rVV10, rev-vdW-DF2, rev-vdW-DF2 with spin–orbit coupling and LDA at 380 eV and 27×27 k-points. Each method's structures were relaxed with no field or carriers, and their atoms are held, so only the electrons respond. Electrons are added, or for a negative density taken away, with Fermi–Dirac fillings at 300 K and a truncated Coulomb interaction. So their field is the same on both sides, as between two distant, equal gates. A point is null where that field would pull the electrons out into the vacuum. Energies are the electrons' free energies. There is no magnetism, and spin–orbit coupling only where it's named, though it can decide which valleys the carriers fill. VASP's BRMIX warning comes at the first mixing, since the runs start from neutral atoms. With added electrons, the band edge is also sought between the k-points, every 0.02 Å⁻¹ along the lines of symmetry. Each layer's type of structure is assumed, and it may never have been made in that form. The FFT grids are set by hand, so that compared runs share them, and VASP warns wherever one is under its accurate size.", "definitions": "A stacking's letters are its planes' sites from the bottom, with capitals for the anions and a space between layers. Two layers are parallel if the sites run the same way from the first plane of each to its second. In the eclipsed stacking the facing anions lie over each other, and the hollow ones are a third and two thirds of the cell's long diagonal from it. The bridge lies midway between the hollows. The second hollow is the first's mirror image, with the opposite steps. The potential's step is the electrostatic potential in the vacuum above less that below, and so is positive where the dipole points up. With carriers, each side's sloping potential is carried on to the plane midway between the outermost atoms. Each list runs over the stated points.", "known_errors": ["Against measurements, r²SCAN+rVV10's mean absolute error, as a share of their mean, is 38% for the steps of MoS₂'s and WSe₂'s bilayers with up to 5×10¹² carriers/cm² (Deb et al., arXiv:2206.12215; 9 values, mostly too high; 82% in changes between like cases, with 8 of 13 the right way; mark missed). The marks are our own, and were set beforehand. In rev-vdW-DF2 with spin–orbit coupling the error is 52%, with 13 of those changes the right way. Those devices had one gate, where this calculation has two, and their authors warn that the probe underestimates the step under a gate.", "With the atoms held, the lattice's own response is missing."], "added_electrons_1e13_per_cm2": [-3, -1, -0.3, 0, 0.3, 1, 3], "first hollow (AbA BcB)": {"potential's_step_mV": {"r²SCAN+rVV10": [-35.0, -46.1, -51.0, -53.3, -38.4, -26.2, -14.2], "LDA": [-63.6, -74.3, -78.5, -80.4, -74.6, -62.8, -37.7]}, "carriers'_share_on_each_layer_from_the_bottom": {"r²SCAN+rVV10": [[0.47, 0.53], [0.47, 0.53], [0.47, 0.53], null, [0.74, 0.26], [0.63, 0.37], [0.56, 0.44]], "LDA": [[0.47, 0.53], [0.46, 0.54], [0.46, 0.54], null, [0.61, 0.39], [0.6, 0.4], [0.58, 0.42]]}, "Fermi_level_over_the_carriers'_band_edge_meV": {"r²SCAN+rVV10": [-76.0, -13.0, 28.0, null, -30.0, 3.0, 34.0], "LDA": [-78.0, -13.0, 28.0, null, -66.0, -33.0, 2.0]}}, "energies_meV_per_cell": {"the bridge over the first hollow (AbA BcB)": {"r²SCAN+rVV10": [14.58, 14.12, 13.9, 13.79, 13.81, 13.81, 13.67], "LDA": [19.26, 18.23, 17.78, 17.58, 17.59, 17.59, 17.44]}}, "r²SCAN+rVV10_structure_of_the_first_hollow": {"cell_A": [[2.7482, -1.5867, 0.0], [2.7482, 1.5867, 0.0], [0.0, 0.0, 24.0]], "fractional_positions": {"S": "0.0000 0.0000 0.3043; 0.0000 0.0000 0.4347; 0.3333 0.3333 0.5654; 0.3333 0.3333 0.6957", "W": "0.3333 0.3333 0.3694; 0.6667 0.6667 0.6305"}}, "run_times": ["r²SCAN+rVV10 relaxation in VASP, 2 runs (3 atoms): 62 to 94 s each on 8 vCPUs (AMD EPYC).", "r²SCAN+rVV10 relaxation in VASP (6 atoms): 176 s on 16 vCPUs (AMD EPYC).", "r²SCAN+rVV10 relaxation in VASP (6 atoms): 155 s on 32 vCPUs (AMD EPYC).", "r²SCAN+rVV10 single point with carriers in VASP, 11 runs (6 atoms): 98 to 389 s each on 32 vCPUs (AMD EPYC, Intel Xeon).", "r²SCAN+rVV10 single point and bands with carriers in VASP, 3 runs (6 atoms): 144 to 287 s each on 32 vCPUs (AMD EPYC, Intel Xeon).", "rev-vdW-DF2 relaxation in VASP, 2 runs (3 to 6 atoms): 60 to 80 s each on 8 vCPUs (AMD EPYC).", "rev-vdW-DF2 relaxation in VASP (6 atoms): 87 s on 16 vCPUs (AMD EPYC).", "rev-vdW-DF2 single point with carriers in VASP, 4 runs (6 atoms): 105 to 116 s each on 16 vCPUs (AMD EPYC).", "rev-vdW-DF2 single point and bands with carriers in VASP, 3 runs (6 atoms): 121 to 466 s each on 16 vCPUs (AMD EPYC).", "rev-vdW-DF2 single point with carriers in VASP, 7 runs (6 atoms): 71 to 125 s each on 32 vCPUs (AMD EPYC).", "rev-vdW-DF2 single point with carriers and spin–orbit coupling in VASP, 11 runs (6 atoms): 338 to 896 s each on 32 vCPUs (AMD EPYC, Intel Xeon).", "rev-vdW-DF2 single point and bands with carriers and spin–orbit coupling in VASP, 3 runs (6 atoms): 482 to 824 s each on 32 vCPUs (AMD EPYC, Intel Xeon).", "LDA relaxation in VASP, 2 runs (3 to 6 atoms): 35 to 82 s each on 8 vCPUs (AMD EPYC).", "LDA relaxation in VASP (6 atoms): 81 s on 16 vCPUs (AMD EPYC).", "LDA single point with carriers in VASP, 4 runs (6 atoms): 48 to 69 s each on 16 vCPUs (AMD EPYC, Intel Xeon).", "LDA single point and bands with carriers in VASP, 3 runs (6 atoms): 102 to 439 s each on 16 vCPUs (AMD EPYC).", "LDA single point with carriers in VASP, 7 runs (6 atoms): 58 to 391 s each on 32 vCPUs (AMD EPYC, Intel Xeon)."]}